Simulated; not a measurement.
{"formula": "SmFeO3", "space_group": "Pnma", "property": "relaxed structure and ground state", "method": {"name": "HSEsol", "program": "our DFT code", "in_general": "The crystal is relaxed with density functional theory in our DFT code, a plane-wave PAW code, using HSEsol, a hybrid of PBEsol with a quarter of exact exchange at short range, with spin. DFT starts from a learned potential's guess (PET-MAD or PET-OMat) where that lies near the starting structure, and from the starting structure too where the guess goes far. A few collinear magnetic orders are tried wherever a moment survives, and the relaxation keeps the starting symmetry unless such an order lowers it. All this is at 0 K, for perfectly ordered crystals, without zero-point energy, spin–orbit coupling, a Hubbard U or long-range dispersion forces. Here r²SCAN relaxes each crystal first and searches its magnetic orders. HSEsol then relaxes it again on a coarser k-mesh, and its energy is corrected to the usual mesh by the change that r²SCAN shows between the two. In HSE06, where we tested it, that leaves an error of about 2 meV per atom in an insulator, and up to 20 in a metal. Where both functionals give a crystal no moments and a gap of over 0.15 eV, and r²SCAN shows that the coarser mesh displaces its structure, that is corrected in the same way.", "caveats": ["Sm's empty 4f level may really lie below the conduction band, and narrow the gap.", "Holding 4f in the core can leave false steps in formation energy against La and Lu, which keep it in the valence. We haven't measured them in HSEsol. A frozen 4f shell overstates the lanthanides' contraction. In our r²SCAN tests against measured cells, insulators' volumes were typically 2% too large with Pr or Nd and 1 to 2% too small with Dy to Tm, against 0.5% too large with Y, La or Lu.", "HSEsol keeps HSE06's screening length, which HSE06's authors chose partly by its agreement with 13 solids' measured band gaps, and this crystal may have been among them.", "Our PAW files hold the 4f electrons of Sm in the core, as those of a trivalent ion, so its 4f moments and levels are left out unless a method treats that shell by name."]}, "notes": ["Sm is calculated as trivalent, with its 4f electrons held in the core, so their moment and levels are left out. Its PAW file is pslibrary's, regenerated by Quantum ESPRESSO 7.5's atomic code with an added f projector that was set by agreement with VASP."], "structure": {"cell": {"a": 5.571, "b": 7.623, "c": 5.328}, "sites": [["Sm", "4c", 0.0615, 0.25, 0.5157], ["Fe", "4a", 0, 0, 0], ["O", "4c", 0.4706, 0.25, 0.404], ["O", "8d", 0.2017, 0.5506, 0.2997]], "relaxed_in": "HSEsol", "starting_structure": "a measured one from the Crystallography Open Database", "before_relaxation": {"space_group": "Pnma", "cell": {"a": 5.592, "b": 7.706, "c": 5.398}, "sites": [["Sm", "4c", 0.0555, 0.25, 0.5147], ["Fe", "4a", 0, 0, 0], ["O", "4c", 0.474, 0.25, 0.408], ["O", "8d", 0.199, 0.545, 0.303]]}}, "values": {"volume_Å3_per_atom": 11.31, "density_g_per_cm3": 7.46, "formation_energy_eV_per_atom": -2.804, "band_gap_eV": 3.51, "least_direct_gap_eV": 3.51, "magnetic_order_without_4f_moments": "antiferromagnetic", "net_spin_moment_without_4f_moments_μB_per_formula_unit": 0.0, "largest_atomic_spin_moment_without_4f_moments_μB": 3.94}, "measured": ["Measured at an unlisted temperature: a = 5.592 Å, b = 7.706 Å and c = 5.398 Å (Sangaletti et al., Journal of the European Ceramic Society 21, 719, 2001; COD 1526441). The relaxed volume is 2.7% smaller. In the measured cell, the relaxed fractional coordinates put every atom within 0.05 Å of its measured place."], "notes_on_the_results": {"notes": ["Relaxed SmFeO₃: space group Pnma, 20 atoms in the primitive cell, 11.31 Å³ per atom, 7.46 g/cm³", "Neighbours: Sm has 8 O at 2.29 to 2.68 Å [1 more O at 3.13 Å]. Fe has 6 O (2 at 1.98, 2 at 1.99 and 2 at 2.01 Å) [FeO₆ octahedron]. O1 has 2 Fe at 1.98 Å (149° apart) and 2 Sm at 2.29 and 2.36 Å. O2 has 2 Fe at 1.99 and 2.01 Å (149° apart) and 3 Sm (1 at 2.33, 1 at 2.52 and 1 at 2.68 Å). The shortest Sm–Fe distance is 3.10 Å, Sm–Sm 3.74 Å and Fe–Fe 3.81 Å.", "Formation energy: −2.804 eV per atom, from rhombohedral Sm (space group R-3m), ferromagnetic bcc Fe (space group Im-3m) and O₂ molecules.", "Holding 4f in the core can leave false steps in formation energy against La and Lu, which keep it in the valence. We haven't measured them in HSEsol. A frozen 4f shell overstates the lanthanides' contraction. In our r²SCAN tests against measured cells, insulators' volumes were typically 2% too large with Pr or Nd and 1 to 2% too small with Dy to Tm, against 0.5% too large with Y, La or Lu. Sm's empty 4f level may really lie below the conduction band, and narrow the gap.", "Magnetism: antiferromagnetic, with no net moment. Spins are opposed in all of the Fe–Fe pairs at 3.81 Å and in all at 3.85 Å. The spins form alternating (110) layers, 2.2 Å apart. The pairs that O bridges at over 140° are Fe–O–Fe at 3.81 Å (149°) and 3.85 Å (149°), all opposed. The moments within atomic spheres, whose radii are about 0.4 of each atom's shortest bond and so grow with it, are Fe ±3.94 μB. Sm's 4f moment is left out, since its 4f electrons are held in the core. r²SCAN searched the magnetic orders from 18 collinear starts, and its best with opposed spins was then relaxed in HSEsol, as were parallel spins. In HSEsol it lies 213 meV per Fe below them. In r²SCAN itself, the best order with opposed spins lies 290 meV per Fe below parallel spins.", "r²SCAN had relaxed the crystal to 11.61 Å³ per atom.", "Band gap (HSEsol): 3.51 eV, direct, at the zone-boundary point k = (0, 0.5, 0.5). On this structure r²SCAN's gap is 1.62 eV, and direct. Here k is in the reciprocal axes of the conventional cell."]}, "run_times": {"this_calculation": ["Our DFT code, r²SCAN single point, 23 runs: from 10 s (20 atoms, 72 k-points, light settings) to 4.1 min (40 atoms, 36 k-points, spin-polarised, light settings) on 4 vCPUs, summing to 24 min.", "Our DFT code, r²SCAN single point, 6 runs (spin-polarised): from 7 s (20 atoms, 72 k-points, light settings) to 27 s (20 atoms, 392 k-points) on 16 vCPUs, summing to 1.7 min.", "Our DFT code, r²SCAN relaxation (20 atoms, 90 k-points, spin-polarised, 5 steps): 4 s on one H100 GPU.", "Our DFT code, r²SCAN relaxation (20 atoms, 36 k-points, spin-polarised, 6 steps): 35 s on 4 vCPUs (Intel Xeon Platinum 8259CL).", "Our DFT code, HSEsol single point, 4 runs (20 atoms, 24 k-points, spin-polarised): 98 s to 3.9 min each on 16 vCPUs, summing to 9.8 min.", "Our DFT code, PBEsol+U single point, 2 runs (20 atoms, 18 k-points, spin-polarised): 11 s each on 4 vCPUs (AMD EPYC).", "Our DFT code, HSEsol relaxation, 2 runs (20 atoms, 24 k-points, spin-polarised, 6 steps): 7.4 to 8.7 min each on 16 vCPUs (AMD EPYC).", "Our DFT code, r²SCAN single point with band energies, 2 runs (20 atoms, 180 k-points, spin-polarised): 18 s (bands at 35 k-points) and 31 s (bands at 102 k-points) on 16 vCPUs.", "Our DFT code, HSEsol single point with band energies (20 atoms, 32 k-points, bands at 2 k-points, spin-polarised): 3.8 min on 16 vCPUs (Intel Xeon).", "Together these used 10 vCPU-hours and 4 s of an H100."]}}